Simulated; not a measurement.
{"formula": "Ni7P3", "space_group": "R-3", "property": "relaxed structure and formation energy", "method": {"name": "r²SCAN", "program": "dft", "known_error": "On compounds other than oxides and halides in our tests, it missed measured formation enthalpies by 0.06 eV per atom and volumes by 1.6% on average. Its competing phases and elements may have used any of our builds. Put on one zero, their energies agreed within 0.13 meV per atom in nine of ten, but about one magnetic run in fifty ended in another state."}, "notes": ["A learned potential took the relaxation's first steps, and DFT finished it. No distortion of lower symmetry was looked for, except any that an order of spins or orbitals brings, so the crystal may be unstable against one.", "The hull is built from a list of measured and predicted phases of these elements, in the same method. Most of those were relaxed by a learned potential and then loosely by DFT, which in a few left the potential's cell as it was.", "In our tests the cohesive energies of 22 transition metals missed by 0.4 eV per atom on average, and a compound carries its elements' errors in proportion.", "The states at the Fermi level are averaged over about 0.1 eV.", "A label such as Ni1 counts that element's sites, in the structure's order.", "The formation energy is relative to ferromagnetic fcc Ni and black P (measured enthalpies usually start from red P or else from white P, which lies higher).", "Our list of phases has no other structure of this formula, so none was compared."], "structure": {"cell": {"a": 10.907, "c": 6.505}, "sites": [["Ni", "6c", 0, 0, 0.1839], ["Ni", "18f", 0.03, 0.2392, 0.3724], ["Ni", "18f", 0.0752, 0.5681, 0.6565], ["P", "18f", 0.0131, 0.1936, 0.7112]], "relaxed_in": "r²SCAN", "before_relaxation": {"source": "a guess, made by putting other elements into another crystal's structure, and relaxing or resizing it with learned potentials", "space_group": "R-3", "cell": {"a": 10.92, "c": 6.468}, "sites": [["Ni", "6c", 0, 0, 0.1851], ["Ni", "18f", 0.0302, 0.2393, 0.3693], ["Ni", "18f", 0.0753, 0.5684, 0.6573], ["P", "18f", 0.0138, 0.1935, 0.7096]]}}, "values": {"formation_energy_eV_per_atom": -0.46, "energy_above_hull_meV_per_atom": 31, "cohesive_energy_eV_per_atom": 4.73, "band_gap_eV": 0.0, "states_at_fermi_level_per_eV_per_atom": 0.42, "unenhanced_sommerfeld_coefficient_mJ_per_K2_per_mol_of_atoms": 0.99, "density_g_per_cm3": 7.49, "volume_Å3_per_atom": 11.17, "magnetic_order": "none", "dimensions_of_bonding": 3, "is_polar": false, "nearest_neighbours_Å": {"Ni–P": 2.12}, "neighbours": {"Ni1": "3 P at 2.15 Å and 10 Ni (1 at 2.39 and 9 at 2.71 to 2.77 Å)", "Ni2": "4 P at 2.24 to 2.45 Å and 7 Ni at 2.63 to 2.86 Å", "Ni3": "3 P (1 at 2.12, 1 at 2.22 and 1 at 2.28 Å) and 10 Ni at 2.46 to 2.86 Å", "P": "8 Ni at 2.12 to 2.45 Å"}, "lowest_mixture_of_other_formulas": [{"formula": "Ni12P5", "space_group": "I4/m", "share_of_atoms": 0.85, "formation_energy_eV_per_atom": -0.485, "structure_is_from": "the Materials Project"}, {"formula": "Ni2P", "space_group": "Fm-3m", "share_of_atoms": 0.15, "formation_energy_eV_per_atom": -0.524, "structure_is_from": "Alexandria"}], "energy_above_that_mixture_meV_per_atom": 31}, "notes_on_the_results": {"notes": ["Through its 3 P, Ni1 shares edges with 3 Ni, and corners with 15 Ni (Ni–P–Ni 75 to 140°). Through its 4 P, Ni2 shares edges with 5 Ni, and corners with 18 Ni (Ni–P–Ni 68 to 151°). Through its 3 P, Ni3 shares edges with 2 Ni, and corners with 17 Ni (Ni–P–Ni 66 to 151°).", "The Ni₂P in the mixture lies 33 meV per atom below a measured form, which is in space group P-62m (COD 1537576).", "The relaxed crystal is itself among the listed phases, one built by analogy with a form of Pd₇P₃.", "No lower state came from starting with parallel spins."]}, "run_times": {"relaxation_and_ground_state": ["The learned potential PET-OMat, first guess at the structure, which DFT may not use (20 atoms): 8 s on 4 vCPUs (AMD EPYC).", "r²SCAN single point, 2 runs (20 atoms): 32 s (175 k-points, light settings) and 42 s (54 k-points, spin-polarised) on 4 vCPUs (Intel Xeon).", "r²SCAN single point, 3 runs (20 atoms): from 16 s (175 k-points, spin-polarised, light settings) to 22 s (8×8×8 k-mesh) on 16 vCPUs (Intel Xeon), summing to 55 s.", "r²SCAN relaxation (20 atoms, 200 k-points, 5 steps): 21 s on 16 vCPUs (Intel Xeon).", "r²SCAN single point with band energies (20 atoms, 6×6×6 k-mesh, bands at 154 k-points): 29 s on 16 vCPUs (Intel Xeon).", "Together these used 33 vCPU-minutes."]}}